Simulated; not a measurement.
{"formula": "La2Cu3Si", "space_group": "Fmmm", "property": "plasma frequency and Fermi velocity", "method": {"name": "r²SCAN", "program": "The DFT code and BoltzTraP2 26.3.1", "known_error": "In our tests on 28 metals, its plasma frequencies missed the measured ones by 13% in the median and were mostly too high, most of all in the magnets Fe and FeSn, at 1.7 and 2.6 times the measured."}, "notes": ["BoltzTraP2 interpolated the bands from 942 irreducible k-points. The sums over the Fermi surface are at 300 K, without spin–orbit coupling. The plasma frequency is Drude's, unscreened. All electrons are taken to have one mean free path λ, which isn't calculated. Correlations that make electrons heavier are left out."], "values": {"plasma_frequency_eV": 2.91, "rms_fermi_velocity_1e5_m_per_s": 3.26, "resistivity_times_mean_free_path_1e-16_ohm_m2": 21.5, "lowest_plasma_frequency_eV": 2.44, "highest_plasma_frequency_eV": 3.35, "resistivity_times_mean_free_path_along_best_axis_1e-16_ohm_m2": 17.6, "resistivity_times_mean_free_path_along_worst_axis_1e-16_ohm_m2": 24.8}, "structure": {"cell": {"a": 8.102, "b": 8.56, "c": 14.677}, "sites": [["La", "8f", 0.25, 0.25, 0.25], ["La", "8g", 0.2369, 0, 0], ["Cu", "8i", 0, 0, 0.1709], ["Cu", "16m", 0, 0.2438, 0.415], ["Si", "8i", 0, 0, 0.3356]], "relaxed_in": "r²SCAN", "starting_structure": "a calculated one from the Alexandria database"}, "ground_state": {"method": "r²SCAN", "program": "dft", "energy_above_hull_meV_per_atom": 41, "magnetic_order": "none"}, "notes_on_the_results": {"notes": ["The plasma frequency is 3.35 eV along b, 2.86 along c and 2.44 along a, with a root mean square of 2.91. On their own k-mesh, these sums have 0.65 states per eV and atom at the Fermi level.", "The resistivity times λ is 17.6 × 10⁻¹⁶ Ω m² along b, 23.6 along a and 24.8 along c, with a harmonic mean of 21.5."]}, "run_times": {"this_property": ["r²SCAN single point with band energies, 8 runs (12 atoms, 192 k-points): from 13 s (bands at 62 k-points) to 46 s (bands at 471 k-points) on 16 vCPUs (AMD EPYC), summing to 4.3 min.", "BoltzTraP2, band interpolation and Boltzmann transport, 4 runs (12 atoms, 7 bands): from 4 s (62 irreducible k-points) to 7 s (942 irreducible k-points) on 4 vCPUs (AMD EPYC), summing to 19 s.", "Together these used 70 vCPU-minutes."]}}